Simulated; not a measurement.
{"formula": "AgBr", "space_group": "Fm-3m", "property": "the electronic and static permittivities, Born charges and optical vibrations at Γ", "method": {"name": "a repeat of the dielectric response, starting from the crystal as relaxed in r²SCAN", "program": "VASP 6.6.1", "run_in": "r²SCAN", "the_first_calculation_was_run_in": "r²SCAN", "as_run": ["VASP calculated the response to a field from finite fields, and the vibrations at Γ from displacements in r²SCAN, for the crystal as our DFT code relaxed it."], "by_quantity": ["birefringence: r²SCAN, of the electrons alone, at long wavelengths; in size", "refractive index: r²SCAN, of the electrons alone, at long wavelengths"], "the_first_calculation_in_general": "Perturbation theory gives the electronic permittivity and, except in most magnets, the Born charges. Where it can't take the ground state's functional, another stands in. Harmonic vibrations give the ions' part. Against measurements, r²SCAN's electronic permittivity was typically 5% off (HSE06's 2%), at worst 31% high or 66% low, and the top frequency 3%. Across 120 crystals, r²SCAN's static permittivity was typically 4% off below 20, and 21% above. Our DFT code gives the electrons' response and force constants. A repeat uses VASP. Our own scripts take slopes where runs give only forces or Berry phases, impose symmetry and sum rules, find the modes, and apply Gonze and Lee's formulas.", "caveats": ["VASP's response to a field is on a fixed k-mesh, and unlike our DFT code's has no test of its own error."]}, "notes": ["VASP calculated the response to a field from finite fields, and the vibrations at Γ from displacements in r²SCAN, for the crystal as our DFT code relaxed it.", "VASP's response to a field is on a fixed k-mesh, and unlike our DFT code's has no test of its own error. We set its finite fields up to 2.5 times as strong as those from which VASP warns of tunnelling."], "values": {"electronic_permittivity": 5.21, "static_permittivity": 12.2, "refractive_index": 2.283, "birefringence": 0, "lowest_optical_vibration_at_Γ_in_cm⁻¹": 83, "highest_vibration_at_Γ_without_the_longitudinal_shift_in_cm⁻¹": 83, "highest_vibration_at_Γ_with_the_longitudinal_shift_in_cm⁻¹": 127}, "structure": {"cell": {"a": 5.785}, "sites": [["Ag", "4a", 0, 0, 0], ["Br", "4b", 0.5, 0.5, 0.5]], "relaxed_in": "r²SCAN", "starting_structure": "a measured one from the Crystallography Open Database"}, "notes_on_the_results": {"notes": ["Electronic permittivity ε∞, with the ions held: 5.21. Well below the gap and above the vibrations, the mean gives a refractive index of 2.283.", "Born charges in e, as means over directions: Ag +1.48, Br −1.48.", "Static permittivity, with the ions free and the cell held: 12.2. The ions' part comes from the vibration at 83 cm⁻¹, whose kinetic energy is 57% Br and 43% Ag.", "Optical vibrations at Γ, without the longitudinal shift, in cm⁻¹: 83* (×3). Those marked * are infrared-active. With the field that a long polar wave brings, the highest frequency in any direction is 127 cm⁻¹."]}, "run_times": {"this_calculation": ["VASP, r²SCAN finite-field permittivity and Born charges with their ground state (2 atoms, 8×8×8 k-mesh): 48 min on 16 vCPUs (AMD EPYC).", "VASP, r²SCAN forces in one displaced cell for Γ phonons, 2 runs (2 atoms, 6×6×6 k-mesh): 28 to 30 s each on 16 vCPUs.", "Together these used 13 vCPU-hours."]}}